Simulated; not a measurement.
{"formula": "CaSbAsO6", "space_group": "P-31c", "property": "Seebeck coefficient against doping and temperature", "of": {"carriers": "electrons"}, "method": {"name": "Boltzmann equation at a constant relaxation time, on r²SCAN's bands with spin–orbit coupling", "program": "The DFT code and BoltzTraP2 26.3.1", "known_error": "In our only tests with gaps over 1 eV in r²SCAN, on three oxides and TiCoSb, whose gaps reach 2.2 eV, it fell short of all 14 measured coefficients, typically by a third. Our checks add no k-points between the lines that a note describes, so a value can occasionally be off by several times what they show, above all where many bands cross near an edge, as in a supercell."}, "notes": ["Each mass is that of one parabolic band with as many electrons and the same conductivity or Seebeck coefficient.", "The values without an axis are for grains of all orientations side by side.", "While one sign of carrier conducts, the coefficient depends on how the relaxation time changes with energy, and not on its length. The second set of values has scattering in proportion to the density of states, which in doped crystals missed measurements by more, nearly always falling short, and sometimes had the wrong sign.", "The highest power factor is sought among the dopings of 10¹⁷ to 10²¹ per cm³ that give the coefficient the carriers' own sign, and leave the Fermi level within 0.5 eV of the gap.", "Doping only moves the Fermi level in the static crystal's bands, which is crude at 10²¹ per cm³. Phonon drag and polarons are left out, and whether the crystal can be so doped or so heated isn't calculated.", "The remaining notes are on the crystal's structure and ground state.", "The gap in r²SCAN is typically 20 to 30% too narrow, by our tests."], "caution": "Some of these results are doubtful; see the notes after them.", "structure": {"cell": {"a": 5.058, "c": 10.092}, "sites": [["Ca", "2b", 0, 0, 0], ["Sb", "2c", "1/3", "2/3", 0.25], ["As", "2d", "2/3", "1/3", 0.25], ["O", "12i", 0.021, 0.3829, 0.6453]], "relaxed_in": "r²SCAN", "starting_structure": "a calculated one from the Alexandria database"}, "values": {"net_doping_per_cm3": [1e+18, 1e+19, 1e+20, 1e+21], "seebeck_coefficient_microvolt_per_K": {"300 K": [-389, -200, -62, null], "600 K": [-480, -285, -116, null], "900 K": [-535, -338, -157, null]}, "seebeck_coefficient_with_scattering_by_density_of_states_microvolt_per_K": {"300 K": [-342, -158, -37, null], "600 K": [-430, -236, -75, null], "900 K": [-481, -285, -108, null]}, "seebeck_coefficient_by_axis_microvolt_per_K": {"a": {"300 K": [-389, -200, -63, null], "600 K": [-480, -286, -116, null], "900 K": [-535, -339, -158, null]}, "c": {"300 K": [-388, -199, -61, null], "600 K": [-478, -283, -114, null], "900 K": [-532, -336, -154, null]}}, "conductivity_over_relaxation_time_1e18_per_ohm_m_s": {"300 K": [0.063, 0.62, 5.8, null], "600 K": [0.06, 0.6, 5.6, null], "900 K": [0.057, 0.57, 5.4, null]}, "conductivity_over_relaxation_time_by_axis_1e18_per_ohm_m_s": {"a": {"300 K": [0.071, 0.7, 6.6, null], "600 K": [0.068, 0.68, 6.4, null], "900 K": [0.065, 0.65, 6.2, null]}, "c": {"300 K": [0.047, 0.46, 4.2, null], "600 K": [0.044, 0.44, 4.1, null], "900 K": [0.042, 0.41, 3.9, null]}}, "fermi_level_above_the_conduction_band_bottom_eV": {"300 K": [-0.05, 0.02, 0.17, null], "600 K": [-0.16, -0.03, 0.15, null], "900 K": [-0.29, -0.1, 0.12, null]}, "conductivity_mass_in_electron_masses": {"300 K": [0.45, 0.45, 0.49, null], "600 K": [0.47, 0.47, 0.5, null], "900 K": [0.49, 0.5, 0.52, null]}, "seebeck_mass_in_electron_masses": {"300 K": [0.44, 0.44, 0.46, null], "600 K": [0.45, 0.45, 0.46, null], "900 K": [0.46, 0.46, 0.47, null]}, "highest_power_factor_over_relaxation_time_1e10_W_per_m_K2_s": {"300 K": 2.8, "600 K": 7.6, "900 K": 14}, "doping_at_that_power_factor_per_cm3": {"300 K": 3e+19, "600 K": 7e+19, "900 K": 1e+20}, "seebeck_coefficient_at_that_power_factor_microvolt_per_K": {"300 K": -134, "600 K": -134, "900 K": -137}, "gap_of_these_bands_eV": 3.93}, "ground_state": {"method": "r²SCAN", "program": "dft", "energy_above_hull_meV_per_atom": 15, "magnetic_order": "none"}, "notes_on_the_results": {"notes": ["The bands have a gap of 3.93 eV, against a gap of 3.92 eV without spin–orbit coupling.", "Within 0.3 eV of their bottom, the conduction bands have minima at Γ (one valley).", "The sums count the calculated bands' states within 1.2 eV of the band edges, with BoltzTraP2's limit on the Fermi function's argument (fd._FD_XMAX) set to 60. For the second set, our script finds the mean squared velocity at each energy in bins of 0.005 meV, on up to eight randomly shifted k-meshes.", "BoltzTraP2 interpolated the bands from 232 k-points that symmetry leaves distinct, and misses further points near the edges by about 2 meV. The crystal's lattice planes lie up to 10.1 Å apart, so each k-point near a band edge was put on a line of 16 across the zone, at right angles to those planes. As a check, the sums were repeated with lines of half as many, and with a Fourier series that is smoother from one line to the next, each time with other random shifts. That changes the given tables of Seebeck coefficients and conductivities by 2% or less, with a coefficient's size taken as at least 86 μV/K and at most 500.", "A null Seebeck coefficient at one doping is where the Fermi level would lie over 0.5 eV beyond the gap, which wasn't calculated."]}, "run_times": {"this_property": ["r²SCAN+SOC single point with band energies, 3 runs (18 atoms, 48 k-points): from 13 s (bands at 6 k-points) to 32 s (bands at 67 k-points) on 16 vCPUs (Intel Xeon), summing to 66 s.", "r²SCAN+SOC single point with band energies (18 atoms, 48 k-points, bands at 170 k-points): 2.6 min on 16 vCPUs (Intel Xeon).", "BoltzTraP2, band interpolation and Boltzmann transport, 3 runs (18 atoms, 16 bands): from 21 s to 29 s (both of those: 232 irreducible k-points) on 4 vCPUs (AMD EPYC), summing to 73 s.", "BoltzTraP2, band interpolation and search for valleys (18 atoms, 16 bands, 68 irreducible k-points): 3 s on 4 vCPUs (AMD EPYC).", "Together these used 64 vCPU-minutes."]}}